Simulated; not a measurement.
{"formula": "Rb2GeB4O9", "space_group": "P2_1", "property": "electric field gradients and quadrupole couplings", "method": {"name": "r²SCAN", "program": "dft", "known_error": "In our tests on 74 crystals, 83 quadrupole couplings of various elements lay typically 10% from the measured ones, and within 25% four times in five, though small ones can be far off."}, "notes": ["The gradients are for atoms at rest. Vzz is the tensor's principal value of largest size. A coupling is the size of eQVzz/h, for the isotope's tabulated quadrupole moment Q (Stone, IAEA, INDC(NDS)-0833, 2021). A site's number counts its element's sites in the structure's order.", "The remaining notes are on the crystal's structure and ground state.", "The gap in r²SCAN is typically 20 to 30% too narrow, by our tests."], "caution": "Some of these results are doubtful; see the notes after them.", "values": {"sites": {"Rb1": {"Vzz_1e21_V_per_m2": 4.43, "asymmetry": 0.83, "isotope": "87Rb", "quadrupole_coupling_size_MHz": 14.3, "highest_NQR_line_MHz": 7.92}, "Rb2": {"Vzz_1e21_V_per_m2": -2.96, "asymmetry": 0.36, "isotope": "87Rb", "quadrupole_coupling_size_MHz": 9.56, "highest_NQR_line_MHz": 4.88}, "Rb3": {"Vzz_1e21_V_per_m2": -1.1, "asymmetry": 0.77, "isotope": "87Rb", "quadrupole_coupling_size_MHz": 3.54, "highest_NQR_line_MHz": 1.94}, "Rb4": {"Vzz_1e21_V_per_m2": 3.53, "asymmetry": 0.9, "isotope": "87Rb", "quadrupole_coupling_size_MHz": 11.4, "highest_NQR_line_MHz": 6.43}, "Ge1": {"Vzz_1e21_V_per_m2": 4.28, "asymmetry": 0.67, "isotope": "73Ge", "quadrupole_coupling_size_MHz": 20.3, "highest_NQR_line_MHz": 3.25}, "Ge2": {"Vzz_1e21_V_per_m2": -4.34, "asymmetry": 0.1, "isotope": "73Ge", "quadrupole_coupling_size_MHz": 20.5, "highest_NQR_line_MHz": 3.42}, "B1": {"Vzz_1e21_V_per_m2": 2.52, "asymmetry": 0.2, "Vzz_axis": "at 90° to its shortest bond (to O)", "isotope": "11B", "quadrupole_coupling_size_MHz": 2.47, "highest_NQR_line_MHz": 1.24}, "B2": {"Vzz_1e21_V_per_m2": -0.55, "asymmetry": 0.71, "Vzz_axis": "at 21° to its shortest bond (to O)", "isotope": "11B", "quadrupole_coupling_size_MHz": 0.537, "highest_NQR_line_MHz": 0.29}, "B3": {"Vzz_1e21_V_per_m2": -0.58, "asymmetry": 0.29, "Vzz_axis": "towards a neighbouring O", "isotope": "11B", "quadrupole_coupling_size_MHz": 0.572, "highest_NQR_line_MHz": 0.29}, "B4": {"Vzz_1e21_V_per_m2": 2.53, "asymmetry": 0.11, "Vzz_axis": "at 90° to its shortest bond (to O)", "isotope": "11B", "quadrupole_coupling_size_MHz": 2.48, "highest_NQR_line_MHz": 1.24}, "B5": {"Vzz_1e21_V_per_m2": -0.57, "asymmetry": 0.6, "Vzz_axis": "at 22° to its shortest bond (to O)", "isotope": "11B", "quadrupole_coupling_size_MHz": 0.558, "highest_NQR_line_MHz": 0.296}, "B6": {"Vzz_1e21_V_per_m2": 2.51, "asymmetry": 0.2, "Vzz_axis": "at 90° to its shortest bond (to O)", "isotope": "11B", "quadrupole_coupling_size_MHz": 2.46, "highest_NQR_line_MHz": 1.24}, "B7": {"Vzz_1e21_V_per_m2": -0.58, "asymmetry": 0.51, "Vzz_axis": "at 21° to its shortest bond (to O)", "isotope": "11B", "quadrupole_coupling_size_MHz": 0.57, "highest_NQR_line_MHz": 0.297}, "B8": {"Vzz_1e21_V_per_m2": 2.5, "asymmetry": 0.21, "Vzz_axis": "at 90° to its shortest bond (to O)", "isotope": "11B", "quadrupole_coupling_size_MHz": 2.45, "highest_NQR_line_MHz": 1.23}, "O1": {"Vzz_1e21_V_per_m2": 7.79, "asymmetry": 0.43, "isotope": "17O", "quadrupole_coupling_size_MHz": 4.82, "highest_NQR_line_MHz": 1.4}, "O2": {"Vzz_1e21_V_per_m2": 7.26, "asymmetry": 0.34, "isotope": "17O", "quadrupole_coupling_size_MHz": 4.5, "highest_NQR_line_MHz": 1.32}, "O3": {"Vzz_1e21_V_per_m2": 11.0, "asymmetry": 0.55, "isotope": "17O", "quadrupole_coupling_size_MHz": 6.81, "highest_NQR_line_MHz": 1.94}, "O4": {"Vzz_1e21_V_per_m2": 11.1, "asymmetry": 0.69, "isotope": "17O", "quadrupole_coupling_size_MHz": 6.9, "highest_NQR_line_MHz": 1.92}, "O5": {"Vzz_1e21_V_per_m2": 8.8, "asymmetry": 0.09, "isotope": "17O", "quadrupole_coupling_size_MHz": 5.45, "highest_NQR_line_MHz": 1.63}, "O6": {"Vzz_1e21_V_per_m2": 9.29, "asymmetry": 0.36, "isotope": "17O", "quadrupole_coupling_size_MHz": 5.75, "highest_NQR_line_MHz": 1.68}, "O7": {"Vzz_1e21_V_per_m2": 7.37, "asymmetry": 0.4, "isotope": "17O", "quadrupole_coupling_size_MHz": 4.56, "highest_NQR_line_MHz": 1.33}, "O8": {"Vzz_1e21_V_per_m2": 7.43, "asymmetry": 0.24, "isotope": "17O", "quadrupole_coupling_size_MHz": 4.6, "highest_NQR_line_MHz": 1.36}, "O9": {"Vzz_1e21_V_per_m2": -8.08, "asymmetry": 1.0, "isotope": "17O", "quadrupole_coupling_size_MHz": 5.0, "highest_NQR_line_MHz": 1.32}, "O10": {"Vzz_1e21_V_per_m2": 8.08, "asymmetry": 0.99, "isotope": "17O", "quadrupole_coupling_size_MHz": 5.0, "highest_NQR_line_MHz": 1.33}, "O11": {"Vzz_1e21_V_per_m2": 7.45, "asymmetry": 0.23, "isotope": "17O", "quadrupole_coupling_size_MHz": 4.61, "highest_NQR_line_MHz": 1.37}, "O12": {"Vzz_1e21_V_per_m2": 7.63, "asymmetry": 0.25, "isotope": "17O", "quadrupole_coupling_size_MHz": 4.73, "highest_NQR_line_MHz": 1.4}, "O13": {"Vzz_1e21_V_per_m2": 10.8, "asymmetry": 0.55, "isotope": "17O", "quadrupole_coupling_size_MHz": 6.67, "highest_NQR_line_MHz": 1.9}, "O14": {"Vzz_1e21_V_per_m2": 10.5, "asymmetry": 0.73, "isotope": "17O", "quadrupole_coupling_size_MHz": 6.51, "highest_NQR_line_MHz": 1.8}, "O15": {"Vzz_1e21_V_per_m2": 9.73, "asymmetry": 0.19, "isotope": "17O", "quadrupole_coupling_size_MHz": 6.02, "highest_NQR_line_MHz": 1.79}, "O16": {"Vzz_1e21_V_per_m2": 9.28, "asymmetry": 0.32, "isotope": "17O", "quadrupole_coupling_size_MHz": 5.75, "highest_NQR_line_MHz": 1.69}, "O17": {"Vzz_1e21_V_per_m2": 7.55, "asymmetry": 0.3, "isotope": "17O", "quadrupole_coupling_size_MHz": 4.67, "highest_NQR_line_MHz": 1.38}, "O18": {"Vzz_1e21_V_per_m2": 7.32, "asymmetry": 0.33, "isotope": "17O", "quadrupole_coupling_size_MHz": 4.53, "highest_NQR_line_MHz": 1.33}}}, "structure": {"cell": {"a": 6.623, "b": 9.941, "c": 13.247, "beta": 90.39}, "sites": [["Rb", "2a", 0.2069, 0, 0.1266], ["Rb", "2a", 0.2456, 0.7248, 0.3843], ["Rb", "2a", 0.2719, 0.7218, 0.8643], ["Rb", "2a", 0.2787, 0.9426, 0.6182], ["Ge", "2a", 0.2424, 0.2161, 0.3699], ["Ge", "2a", 0.2553, 0.2257, 0.8837], ["B", "2a", 0.0062, 0.5281, 0.1754], ["B", "2a", 0.0985, 0.5527, 0.6613], ["B", "2a", 0.1578, 0.39, 0.0442], ["B", "2a", 0.1634, 0.4115, 0.5157], ["B", "2a", 0.3063, 0.3907, 0.2074], ["B", "2a", 0.3637, 0.4173, 0.7447], ["B", "2a", 0.4303, 0.5495, 0.5934], ["B", "2a", 0.4559, 0.5297, 0.0754], ["O", "2a", 0.0155, 0.9754, 0.9195], ["O", "2a", 0.0224, 0.4637, 0.5792], ["O", "2a", 0.0643, 0.1314, 0.2967], ["O", "2a", 0.0826, 0.3095, 0.9591], ["O", "2a", 0.0916, 0.3115, 0.4531], ["O", "2a", 0.1169, 0.1332, 0.7932], ["O", "2a", 0.1419, 0.4825, 0.2448], ["O", "2a", 0.1696, 0.4614, 0.7464], ["O", "2a", 0.2336, 0.3087, 0.1253], ["O", "2a", 0.2657, 0.6331, 0.6264], ["O", "2a", 0.3159, 0.4854, 0.0073], ["O", "2a", 0.3589, 0.4542, 0.5122], ["O", "2a", 0.3909, 0.3123, 0.2894], ["O", "2a", 0.4028, 0.1248, 0.4495], ["O", "2a", 0.4158, 0.1287, 0.9609], ["O", "2a", 0.4294, 0.3208, 0.8133], ["O", "2a", 0.4744, 0.4813, 0.1711], ["O", "2a", 0.494, 0.9637, 0.3203]], "relaxed_in": "r²SCAN", "starting_structure": "a measured one from the Crystallography Open Database"}, "ground_state": {"method": "r²SCAN", "program": "dft", "energy_above_hull_meV_per_atom": 0, "magnetic_order": "none"}, "notes_on_the_results": {"notes": ["By Löwdin's projections, B1's p orbital along the axis of Vzz holds 0.55 electrons, and the two across it 0.62 each on average; B4's p orbital along the axis of Vzz holds 0.55 electrons, and the two across it 0.62 each on average; B6's p orbital along the axis of Vzz holds 0.55 electrons, and the two across it 0.62 each on average. These counts move charge from anions to cations, so they compare only between sites with like neighbours, and to about 0.03 electron. In our tests an imbalance of under 0.2 electron followed the gradient poorly.", "Where the asymmetry is near 1, Vzz's sign and axis say little."]}, "run_times": {"this_property": ["r²SCAN single point with electric field gradients (64 atoms, 48 k-points): 43 s on 16 vCPUs (AMD EPYC).", "r²SCAN single point (64 atoms, 48 k-points): 82 s on 16 vCPUs (AMD EPYC).", "Together these used 33 vCPU-minutes."]}}